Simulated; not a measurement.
{"formula": "CuGaS2", "space_group": "I-42d", "property": "point defect", "of": {"defect": "Co on Cu's site"}, "method": {"name": "DD-RSH-CAM supercell at one k-point, with the atoms held where r²SCAN left them after a search in PBEsol, and corrected for its size", "program": "VASP 6.6.1, with our DFT code for the band gap and the permittivities, and pydefect 0.10.1 for the correction", "known_error": "Only four levels of V to Ni in semiconductors were checked, which were 0.5 eV from measured ones on average and up to 1.2."}, "notes": ["Charges from +4 to −2 were calculated, in a supercell of 48 atoms whose images lie 9.9 Å apart. There, at one mean-value k-point, away from Γ, VASP relaxed 35 defect structures with PBEsol, and then, with r²SCAN, the best at each charge that the defect held. A relaxation stops, often at its first step in the second functional, once it is predicted to gain under 4 meV more in the first or 8 meV in the second, and that gain is counted. One that runs out of steps may have up to 50 meV left. The size correction (after Kumagai and Oba) uses a static permittivity of 9.5 to 10.2 by axis.", "Where Co has a partly filled d or f shell, its levels are less sure, since its structures and spins are r²SCAN's, and a hybrid too can misplace such a shell.", "Only the nearest neighbours are listed, so longer bonds may be left out.", "The remaining notes are on the crystal's structure and ground state.", "r²SCAN puts Cu's and Ag's filled d levels too high, so such a compound's gap is typically 0.6 to 1.1 eV too narrow, and can close."], "values": {"host_band_gap_eV": 2.76, "stable_charges": [1, 0], "transition_levels": [{"charges": "+1/0", "above_valence_band_eV": 2.56, "below_conduction_band_eV": 0.21}]}, "structure": {"cell": {"a": 5.319, "c": 10.511}, "sites": [["Cu", "4a", 0, 0, 0], ["Ga", "4b", 0, 0, 0.5], ["S", "8d", 0.25, 0.25, 0.125]], "relaxed_in": "r²SCAN", "starting_structure": "a measured one from the Crystallography Open Database"}, "ground_state": {"method": "r²SCAN", "program": "our DFT code", "energy_above_hull_meV_per_atom": 0, "magnetic_order": "none"}, "notes_on_the_results": {"notes": ["VASP then ran DD-RSH-CAM on four of the defect's structures and on the perfect cell, with the atoms held. Those are the states that were stable in r²SCAN or might become so, and the hybrid hasn't tested any other charge. The valence-band top is the perfect cell's highest level, moved by r²SCAN's step from its k-point to the true top, and the gap of 2.8 eV is DD-RSH-CAM's by our DFT code. DD-RSH-CAM's share of exact exchange falls from 100% at short range to 14% at long range, which is the inverse of the crystal's electronic permittivity, and is half way between at 0.4 Å. In our tests DD-RSH-CAM gives Cu₂O its measured gap, but makes those of CuCl, CuBr and CuI 0.5 to 0.8 eV too wide.", "As the Fermi level rises through the gap, the defect's charge goes from +1 to 0. (+1/0) lies 2.56 eV above the valence-band top and 0.21 eV below the conduction-band bottom. No negative state was found to be stable in the gap.", "Counting from the valence-band top, the study from r²SCAN's energies, in HSE06's gap of 2.1 eV, has (+1/0) at 1.05 eV. That puts (+1/0) 1.10 eV below HSE06's conduction-band bottom.", "At a charge of +1, with three unpaired electrons and 96% of the atoms' spin on one Co, it has 4 S at 2.30 Å, where Cu had 4 S at 2.29 Å. At a charge of 0, with two unpaired electrons and 97% of the atoms' spin on one Co, it has 4 S at 2.26 to 2.31 Å, where Cu had 4 S at 2.29 Å."]}, "run_times": {"this_property": ["Our DFT code, r²SCAN DFPT permittivity and Born charges with their ground state (8 atoms, 147 k-points, 147-point k-mesh for the density and further k-points of its own for the field's response): 19 s on 16 vCPUs (AMD EPYC).", "Our DFT code, RPA@r²SCAN dielectric matrix at one q-point with its ground state (8 atoms, 4 k-points, 1,334 empty bands, 150 eV screening cutoff): 16 s on 16 vCPUs (AMD EPYC).", "Our DFT code, DD-RSH-CAM single point (8 atoms, 5×5×5 k-mesh): 39 s on 16 vCPUs (AMD EPYC).", "Our DFT code, r²SCAN single point (8 atoms, 75 k-points): 6 s on 4 vCPUs (AMD EPYC).", "Our DFT code, HSE06 single point (8 atoms, 5×5×5 k-mesh): 29 s on 16 vCPUs (AMD EPYC).", "Our DFT code, r²SCAN single point with band energies (8 atoms, 147 k-points, bands at 4 k-points): 5 s on 4 vCPUs (AMD EPYC).", "Our DFT code, r²SCAN DFPT Γ-point phonons, permittivity and Born charges with their ground state (8 atoms, 147 k-points, 147-point k-mesh for the density and further k-points of its own for the field's response): 31 s on 16 vCPUs (AMD EPYC).", "pydefect, finite-size charge corrections, 36 runs: 2 to 4 s each on 4 vCPUs, summing to 77 s.", "Its runs, timed or not, include those on the perfect crystal, and the semilocal search for the defect's structures."]}}